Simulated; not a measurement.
{"material": "amorphous SiO₂/largely crystalline HfO₂ with an oxide layer of 75% B and 25% Hg", "family": "dipole layers between amorphous silica and largely crystalline hafnia", "design": {"dopant": "Hg", "codopant": "B", "share": 75}, "added_cations_1e14_per_cm2": {"B": 5.44, "Hg": 1.81}, "method": "Learned potentials made this structure. NEP89 quenched the two films, and PET-MAD relaxed them, and then, with every mass set to 25 u, melted the middle of the stack at 5000 K, held it at 3200 K for 4.5 ps, cooled it to 1400 K in 9 ps and then to 100 K, and relaxed it. r²SCAN at 500 eV (PAW, Γ point, dipole correction) then relaxed it for up to 12 steps, towards 0.12 eV/Å. Atoms tagged 0 stayed where the potentials put them, and those tagged 2 moved as one body. The undoped stacks' and crystalline oxides' values were calculated beforehand in the DFT code, with the same PAW files. A threshold shift is the vacuum step of a blank, which is the same stack with a layer of HfO₂, less this stack's.", "check_against_measurements": "This method missed its check: for six elements, differences between mean shifts were 0.32 V off, where 0.25 was allowed and predicting no change gives 0.44. That supports a large change's direction, and not its size. The other quantities are unchecked. No measured shift was compared for B. No measured shift was compared for Hg.", "limits": "There is no silicon channel, gate metal or fixed charge, and the layer was put at the interface by hand. The potentials have no explicit long-range electrostatics. PET-MAD's energies favour large dipoles more than r²SCAN's do, so it probably exaggerates differences between layers. The slab's free faces can set its gap. The melt's height is fixed by an assumed volume for each oxide, which the added thickness mostly repeats.", "note": "This is one small glass. Its step scatters from glass to glass by 0.6 to 1.2 V, depending on the layer, so only the mean of many is a prediction. A state's shares are as the DFT code divides it among the atoms, and another division would give other shares.", "zero_of_the_shifts": "The blank only adds HfO₂ to HfO₂, which should shift nothing, yet its vacuum step lies 0.26 ± 0.05 V from that of the stack with no layer, for an unknown cause. So the zero of these shifts is unsure by about that much, and those from the blank were mostly more negative than the measured ones.", "threshold_shift_of_all_cells_V": {"mean": -0.563, "standard_error": 0.1, "cells": 96, "mean_from_the_stack_with_no_layer": -0.303}, "r2SCAN": {"vacuum_step_hafnia_less_silica_eV": -1.516, "slab_gap_eV": 2.258, "highest_filled_state_shares": {"O": 0.94, "Si": 0.0, "Hf": 0.04, "Hg": 0.0, "B": 0.02}, "lowest_empty_state_shares": {"O": 0.43, "Si": 0.0, "Hf": 0.04, "Hg": 0.47, "B": 0.05}, "threshold_shift_V": 0.414, "largest_force_left_eV_per_angstrom": 1.325, "dopants": {"B": {"effective_coordination_number": 2.78, "oxygen_bond_angstrom": 1.347, "share_of_its_oxygens_on_Si": 0.19, "share_of_its_oxygens_on_Hf": 0.69}, "Hg": {"effective_coordination_number": 2.8, "oxygen_bond_angstrom": 2.109, "share_of_its_oxygens_on_Si": 0.2, "share_of_its_oxygens_on_Hf": 0.6}}, "Si_O_Si_bridges": 45, "oxygens_on_one_Si": 6, "O_O_bonds": 0}, "structure_from_the_learned_potentials": {"cell_angstrom": [10.5, 10.5, 29.0], "elements": "O Si O Si O O Si Si O Si O Si O O O O Si O O O O Si Si O O O Si O O O O O Si O O O O Si O O O O Si O O Si Si Si O O O Si O O Si O O O O O O Si Si O O O O O Si Si Si Si O O O O O Hf O Hf O Hf O O O O Hf O O O Hf O O O Hf Hf O O O O O Hf O O O Hf O O O O O Hf Hf Hf Hf Hf Hf O O Hf O O O O Hf Hf O Hf O O Hf O Hf O O O O Hf Hf Hf O O O O O O Hg O O O O O O B B B O B O O Hg B B", "tags": "1100011110000011101010000110011010101000100101000000110010011111111111001212111211112212122112111112212212221221121221222122121222221111221212111111111111111111111", "positions_angstrom": [[3.88, 9.944, 14.286], [6.915, 2.339, 11.437], [5.775, 4.204, 5.736], [0.482, 7.724, 6.38], [7.397, 4.171, 7.746], [2.709, 3.727, 10.195], [5.6, 10.26, 11.262], [5.011, 8.866, 13.876], [6.804, 3.573, 12.488], [7.151, 4.893, 6.3], [1.87, 5.605, 8.615], [2.647, 4.184, 8.625], [4.549, 8.046, 6.638], [10.038, 4.964, 7.611], [6.995, 2.698, 9.849], [6.909, 5.464, 10.923], [6.388, 6.679, 10.016], [0.224, 9.252, 5.835], [7.684, 7.623, 9.804], [6.677, 8.81, 7.75], [5.662, 1.342, 11.624], [1.114, 0.074, 6.288], [10.056, 5.0, 5.98], [2.691, 8.866, 8.541], [0.391, 0.531, 7.656], [1.166, 5.258, 11.907], [2.534, 4.39, 11.666], [0.072, 7.45, 7.955], [1.223, 1.496, 5.507], [10.04, 5.877, 10.046], [9.967, 9.101, 12.253], [8.544, 4.627, 5.476], [2.825, 9.074, 10.147], [0.797, 4.043, 5.5], [0.368, 1.116, 12.281], [3.434, 2.932, 5.791], [6.768, 10.04, 10.142], [5.918, 7.465, 7.269], [4.088, 4.281, 7.89], [10.306, 6.548, 5.498], [4.128, 7.653, 13.239], [8.363, 1.619, 7.841], [0.286, 5.98, 8.636], [10.121, 3.386, 10.989], [2.669, 10.062, 6.341], [7.343, 5.112, 12.469], [9.507, 0.617, 8.464], [7.537, 9.067, 9.096], [5.611, 6.534, 8.561], [2.092, 7.518, 6.328], [8.942, 9.605, 8.568], [4.738, 3.371, 6.694], [8.312, 1.636, 11.899], [9.908, 1.117, 9.905], [7.131, 2.637, 8.231], [1.788, 3.089, 7.753], [9.005, 5.229, 12.441], [5.706, 2.26, 7.464], [6.842, 6.506, 6.332], [6.911, 5.917, 13.79], [4.164, 9.895, 10.597], [9.803, 1.838, 11.31], [3.98, 6.993, 11.788], [5.314, 7.39, 10.978], [3.773, 5.394, 11.904], [2.784, 7.633, 10.906], [5.921, 9.496, 12.678], [1.542, 9.861, 10.723], [0.788, 10.038, 12.143], [10.171, 4.952, 11.351], [1.808, 2.898, 6.116], [3.081, 8.616, 6.975], [9.251, 4.884, 15.246], [2.037, 9.053, 23.52], [2.153, 9.155, 15.701], [5.537, 9.05, 23.516], [0.225, 7.98, 17.458], [1.965, 9.392, 17.643], [8.923, 9.704, 15.989], [3.788, 2.653, 23.083], [2.259, 2.474, 19.444], [3.768, 0.839, 19.316], [1.706, 9.738, 13.441], [9.175, 7.886, 19.477], [3.79, 4.123, 21.692], [7.289, 4.121, 21.701], [3.609, 3.978, 19.399], [2.046, 6.61, 23.465], [7.589, 7.902, 17.455], [0.286, 4.126, 21.704], [7.286, 2.648, 23.087], [5.838, 8.332, 15.191], [5.935, 8.028, 19.49], [9.036, 6.609, 23.472], [4.162, 7.164, 19.215], [0.437, 1.458, 19.412], [4.953, 2.488, 19.106], [9.901, 3.11, 19.034], [3.974, 9.256, 18.407], [2.04, 3.801, 23.512], [7.291, 1.396, 21.501], [5.788, 9.042, 17.337], [3.795, 6.651, 21.506], [0.279, 1.4, 21.506], [4.933, 7.046, 17.316], [5.54, 5.24, 21.989], [0.284, 9.371, 21.707], [7.29, 6.649, 21.51], [5.951, 4.126, 16.381], [3.785, 9.371, 21.7], [9.035, 3.8, 23.52], [0.476, 6.773, 19.368], [6.042, 6.183, 15.665], [3.788, 7.902, 23.093], [3.834, 3.988, 15.897], [0.286, 7.904, 23.1], [9.037, 5.241, 21.996], [1.968, 10.481, 19.868], [5.538, 1.357, 23.452], [7.287, 7.901, 23.097], [3.786, 1.396, 21.501], [9.015, 0.484, 19.759], [7.289, 9.368, 21.702], [5.538, 6.607, 23.466], [9.029, 9.445, 17.912], [0.285, 2.653, 23.09], [2.113, 5.39, 19.95], [5.538, 10.485, 21.983], [0.289, 6.652, 21.515], [9.035, 9.052, 23.524], [2.035, 10.488, 21.989], [5.534, 3.799, 23.513], [7.473, 6.764, 19.192], [5.584, 0.212, 19.95], [7.242, 10.43, 18.015], [9.034, 5.236, 19.859], [2.035, 1.361, 23.457], [9.035, 10.488, 21.99], [7.085, 1.44, 19.307], [2.04, 5.242, 21.99], [0.319, 0.096, 17.895], [9.033, 1.358, 23.464], [4.418, 5.576, 14.924], [5.231, 5.405, 19.798], [3.354, 4.68, 17.634], [5.143, 0.248, 16.546], [9.983, 6.588, 16.181], [2.979, 0.809, 17.357], [0.047, 5.231, 18.12], [7.362, 5.404, 17.604], [7.303, 3.03, 18.109], [1.965, 4.057, 15.074], [2.151, 7.787, 19.007], [1.618, 3.537, 13.922], [9.944, 4.165, 14.483], [6.873, 4.106, 17.421], [2.406, 3.261, 12.842], [2.565, 9.606, 14.484], [0.159, 3.354, 13.795], [3.956, 2.052, 15.579], [9.339, 9.352, 14.131], [9.789, 4.439, 18.958], [4.047, 1.016, 16.424]]}, "structure_after_r2SCAN": {"cell_angstrom": [10.5, 10.5, 29.0], "elements": "O Si O Si O O Si Si O Si O Si O O O O Si O O O O Si Si O O O Si O O O O O Si O O O O Si O O O O Si O O Si Si Si O O O Si O O Si O O O O O O Si Si O O O O O Si Si Si Si O O O O O Hf O Hf O Hf O O O O Hf O O O Hf O O O Hf Hf O O O O O Hf O O O Hf O O O O O Hf Hf Hf Hf Hf Hf O O Hf O O O O Hf Hf O Hf O O Hf O Hf O O O O Hf Hf Hf O O O O O O Hg O O O O O O B B B O B O O Hg B B", "tags": "1100011110000011101010000110011010101000100101000000110010011111111111001212111211112212122112111112212212221221121221222122121222221111221212111111111111111111111", "positions_angstrom": [[3.662, 9.824, 14.301], [6.915, 2.329, 11.434], [5.775, 4.204, 5.736], [0.482, 7.724, 6.38], [7.397, 4.171, 7.746], [2.69, 3.693, 10.177], [5.565, 10.262, 11.262], [4.873, 8.841, 13.855], [6.797, 3.575, 12.466], [7.151, 4.893, 6.3], [1.87, 5.605, 8.615], [2.647, 4.184, 8.625], [4.549, 8.046, 6.638], [10.038, 4.964, 7.611], [6.998, 2.686, 9.848], [6.904, 5.44, 10.875], [6.387, 6.678, 10.007], [0.224, 9.252, 5.835], [7.68, 7.623, 9.805], [6.677, 8.81, 7.75], [5.656, 1.342, 11.628], [1.114, 0.074, 6.288], [10.056, 5.0, 5.98], [2.691, 8.866, 8.541], [0.391, 0.531, 7.656], [1.156, 5.221, 11.912], [2.521, 4.358, 11.643], [0.072, 7.45, 7.955], [1.223, 1.496, 5.507], [10.044, 5.878, 10.045], [9.831, 9.106, 11.969], [8.544, 4.627, 5.476], [2.81, 9.078, 10.132], [0.797, 4.043, 5.5], [0.352, 1.048, 12.25], [3.434, 2.932, 5.791], [6.739, 10.019, 10.15], [5.918, 7.465, 7.269], [4.088, 4.281, 7.89], [10.306, 6.548, 5.498], [4.052, 7.611, 13.193], [8.363, 1.619, 7.841], [0.286, 5.98, 8.636], [10.11, 3.37, 10.952], [2.669, 10.062, 6.341], [7.345, 5.107, 12.418], [9.507, 0.617, 8.464], [7.537, 9.067, 9.096], [5.611, 6.534, 8.561], [2.092, 7.518, 6.328], [8.942, 9.605, 8.568], [4.738, 3.371, 6.694], [8.31, 1.635, 11.911], [9.892, 1.106, 9.906], [7.131, 2.637, 8.231], [1.788, 3.089, 7.753], [9.001, 5.232, 12.409], [5.706, 2.26, 7.464], [6.842, 6.506, 6.332], [6.915, 5.968, 13.702], [4.129, 9.911, 10.597], [9.797, 1.825, 11.308], [3.955, 6.963, 11.739], [5.311, 7.38, 10.976], [3.762, 5.366, 11.831], [2.771, 7.625, 10.866], [5.813, 9.51, 12.698], [1.503, 9.851, 10.642], [0.698, 9.972, 12.024], [10.168, 4.931, 11.334], [1.808, 2.898, 6.116], [3.081, 8.616, 6.975], [8.976, 4.368, 15.142], [1.888, 8.638, 23.159], [1.947, 8.701, 15.474], [5.388, 8.636, 23.155], [0.12, 7.573, 17.302], [1.726, 8.965, 17.432], [8.83, 8.691, 15.671], [3.639, 2.238, 22.721], [2.136, 2.103, 19.024], [3.651, 0.479, 18.882], [1.563, 9.499, 13.297], [8.947, 7.475, 19.181], [3.641, 3.708, 21.33], [7.141, 3.707, 21.339], [3.48, 3.579, 19.09], [1.897, 6.195, 23.104], [7.295, 7.554, 17.258], [0.138, 3.711, 21.343], [7.138, 2.234, 22.726], [5.692, 8.3, 15.153], [5.704, 7.664, 19.266], [8.888, 6.194, 23.111], [3.934, 6.771, 18.93], [0.28, 1.057, 19.042], [4.88, 2.145, 18.955], [9.718, 2.69, 18.666], [3.729, 8.863, 18.133], [1.892, 3.387, 23.151], [7.142, 0.982, 21.14], [5.604, 8.802, 17.291], [3.647, 6.236, 21.145], [0.131, 0.985, 21.145], [4.76, 6.771, 17.075], [5.391, 4.825, 21.627], [0.136, 8.956, 21.346], [7.141, 6.234, 21.149], [5.854, 3.845, 16.0], [3.637, 8.956, 21.339], [8.886, 3.385, 23.159], [0.293, 6.333, 19.01], [5.933, 6.021, 15.536], [3.64, 7.487, 22.732], [3.749, 3.792, 15.612], [0.138, 7.49, 22.739], [8.888, 4.826, 21.635], [1.807, 10.12, 19.483], [5.39, 0.942, 23.091], [7.139, 7.486, 22.735], [3.637, 0.981, 21.14], [8.855, 0.028, 19.427], [7.141, 8.954, 21.341], [5.39, 6.192, 23.105], [8.876, 8.966, 17.687], [0.137, 2.238, 22.729], [1.965, 4.969, 19.588], [5.39, 10.07, 21.622], [0.141, 6.237, 21.154], [8.886, 8.638, 23.163], [1.887, 10.074, 21.628], [5.386, 3.384, 23.152], [7.191, 6.338, 18.947], [5.488, -0.238, 19.509], [7.203, 10.122, 17.553], [8.884, 4.814, 19.505], [1.887, 0.946, 23.096], [8.887, 10.074, 21.629], [6.936, 1.087, 18.923], [1.892, 4.827, 21.629], [0.054, -0.295, 17.524], [8.885, 0.943, 23.102], [4.345, 5.413, 14.692], [5.172, 5.052, 19.48], [3.37, 4.448, 17.376], [4.844, 0.206, 16.813], [9.482, 6.37, 15.848], [2.613, 0.423, 16.988], [-0.161, 4.82, 17.72], [7.206, 5.073, 17.302], [7.141, 2.683, 17.727], [1.814, 3.955, 14.995], [1.965, 7.411, 18.864], [1.515, 3.438, 13.834], [9.792, 3.758, 14.436], [6.74, 3.773, 17.048], [2.391, 3.211, 12.8], [2.373, 9.324, 14.373], [0.102, 3.145, 13.663], [3.772, 1.828, 15.436], [9.236, 8.897, 13.816], [9.611, 4.026, 18.567], [3.748, 0.781, 16.262]]}, "run_times": ["melt and quench of 2 cells with the learned potential PET-MAD, 64 runs (163 atoms): 2,008 to 6,392 s each on 4 vCPUs (AMD EPYC, Intel Xeon).", "r²SCAN relaxation, 120 runs (163 atoms): 135 to 1,587 s each on 16 vCPUs (AMD EPYC, Intel Xeon).", "HSE06 single point, 3 runs (163 atoms): 745 to 1,022 s each on 16 vCPUs (Intel Xeon)."]}